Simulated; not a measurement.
{"formula": "CaAgSbTe3", "space_group": "P2_1/m", "property": "orbital make-up of the electronic states", "method": {"name": "r²SCAN+rVV10, with Löwdin's projections of the states", "program": "our DFT code", "known_error": "In our tests on 61 crystals, our DFT code and VASP agreed within 0.05 eV on a centre and 1 point on a share nine times in ten, but another choice of orbitals often changes a share by 10 to 60% of itself, and typically moves a centre by 0.1 eV, or by 0.3 for an early metal's d and 0.7 for a metal's p."}, "notes": ["Our DFT code projects the states on free atoms' orbitals, made orthogonal by Löwdin's method, and our own script averages over energy, so counts and shares are approximate.", "A shell's centre is the mean energy of the middle 80% of its filled states, over all its element's atoms, and its marks are the means around their 10% and 90% points. Its count includes its share of the bonds, so a formally empty shell has one too.", "Energies are from the valence-band top, and states are counted down to −12 eV, or −17 for Sb 5s, Sb 5p, Te 5s and Te 5p. A shell may have gaps between its marks, so its centre is a mean and needn't be a level. Weight in a distant band can pull a mark far out, and the centre too.", "The shares of the highest filled and the lowest empty state are means over any states that are degenerate with them. Those within 0.3 eV can differ, since a flatter band nearby can outweigh that state.", "The rest of the states lies in shells that aren't named, such as most elements' outer s, or in no orbital, as between the atoms. Most metals' empty p shells aren't projected on, so their neighbours' counts and shares take in part of that weight.", "The empty d shell of Ca is projected on for the shares, and not for the counts.", "The d shell of Ca is wide enough to take in part of the neighbours' states, so its weight in the filled states can be too high.", "These states are calculated without spin–orbit coupling, which would split Sb 5p and Te 5p.", "The remaining notes are on the crystal's structure and ground state.", "r²SCAN+rVV10 puts Cu's and Ag's filled d levels too high, so such a compound's gap is typically 0.6 to 1.1 eV too narrow, and can close.", "With spin–orbit coupling a gap in r²SCAN+rVV10 is usually too narrow, so it needn't be nearer the real one than the gap without."], "values": {"filled_shells": {"Ag 4d": {"electrons_per_atom": 9.9, "centre_eV": -4.28, "lower_mark_eV": -5.0, "upper_mark_eV": -2.7}, "Sb 5s": {"electrons_per_atom": 2.0, "centre_eV": -8.79, "lower_mark_eV": -12.4, "upper_mark_eV": -1.4}, "Sb 5p": {"electrons_per_atom": 2.6, "centre_eV": null, "lower_mark_eV": null, "upper_mark_eV": -2.0}, "Te 5s": {"electrons_per_atom": 1.9, "centre_eV": -11.03, "lower_mark_eV": -12.2, "upper_mark_eV": -7.4}, "Te 5p": {"electrons_per_atom": 4.7, "centre_eV": -2.47, "lower_mark_eV": -5.0, "upper_mark_eV": -0.7}}, "shares_within_0.3_eV_of_the_valence_band_top_percent": {"Te 5p": 76, "Ag 4d": 10, "Ca 3d": 7, "Sb 5s": 3, "Sb 5p": 1, "the rest": 2}, "shares_within_0.3_eV_of_the_conduction_band_bottom_percent": {"Sb 5p": 54, "Te 5p": 24, "Te 5s": 7, "Ca 3d": 7, "the rest": 8}, "shares_of_the_highest_filled_state_percent": {"Te 5p": 78, "Ag 4d": 13, "Ca 3d": 8, "the rest": 1}, "shares_of_the_lowest_empty_state_percent": {"Sb 5p": 59, "Te 5p": 18, "Te 5s": 13, "Ca 3d": 1, "the rest": 9}}, "structure": {"cell": {"a": 8.771, "b": 4.334, "c": 9.632, "beta": 102}, "sites": [["Ag", "2e", 0.0758, 0.25, 0.0797], ["Ca", "2e", 0.1802, 0.25, 0.7575], ["Sb", "2e", 0.6698, 0.25, 0.6532], ["Te", "2e", 0.0972, 0.25, 0.3831], ["Te", "2e", 0.5792, 0.25, 0.3379], ["Te", "2e", 0.7372, 0.25, 0.9901]], "relaxed_in": "r²SCAN+rVV10", "starting_structure": "a calculated one from the Alexandria database"}, "ground_state": {"method": "r²SCAN+rVV10", "program": "our DFT code", "energy_above_hull_meV_per_atom": 73, "magnetic_order": "none"}, "notes_on_the_results": {"notes": ["Part of Sb 5p lies far down, among the s bands, which pull its lower mark down to −9.6 eV, and can pull its centre too, which comes out at −4.18 eV, so neither is given as a value."]}, "run_times": {"this_property": ["Our DFT code, r²SCAN+rVV10 single point with density of states, 2 runs (12 atoms, 84 k-points, 546-point k-mesh for the density of states): 39 s each on 16 vCPUs (AMD EPYC).", "Of these, the runs added for the analysis of the shells (methods run: r²SCAN+rVV10) used 10 vCPU-minutes.", "Of these, the runs added for the analysis of the band edges (methods run: r²SCAN+rVV10) used 10 vCPU-minutes.", "A calculation may also rest on runs that weren't added for it."]}}